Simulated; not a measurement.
{"formula": "InS", "space_group": "C2/m", "property": "Bader charges", "method": {"name": "r²SCAN+rVV10, with Bader's analysis of the density", "program": "our DFT code", "known_error": "In our tests on over 100 crystals, our DFT code's and VASP's mean charges of an element differed by 0.01 e in the median, and by about 0.3 e at most, in perchlorates, where our DFT code's match a calculation with all the electrons."}, "notes": ["A Bader charge is not an oxidation state: in a salt it's usually smaller, and in an alloy it also counts how the atoms share the space.", "Our own script averages the atoms' charges, and gives any maximum of the density on a bond between two like atoms of a non-metal or metalloid to those atoms.", "The remaining notes are on the crystal's structure and ground state.", "The gap in r²SCAN+rVV10 is typically 20 to 30% too narrow, by our tests."], "structure": {"cell": {"a": 11.594, "b": 3.958, "c": 4.374, "beta": 110.69}, "sites": [["In", "4i", 0.1166, 0, 0.4802], ["S", "4i", 0.3429, 0, 0.8473]], "relaxed_in": "r²SCAN+rVV10", "starting_structure": "a calculated one from the Alexandria database"}, "values": {"mean_charges_e": {"In": 0.98, "S": -0.98}, "mean_basin_volumes_Å3": {"In": 20.6, "S": 26.3}}, "ground_state": {"method": "r²SCAN+rVV10", "program": "our DFT code", "energy_above_hull_meV_per_atom": 11, "magnetic_order": "none"}, "notes_on_the_results": {"notes": ["The remaining notes are on the crystal's structure and ground state.", "The crystal lies 11 meV per atom above another structure of this formula, a measured one (COD 1540925) in space group Pnnm."]}, "run_times": {"this_property": ["Our DFT code, r²SCAN+rVV10 single point with Bader charges (4 atoms, 392 k-points): 11 s on 4 vCPUs (AMD EPYC)."]}}